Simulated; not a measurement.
{"material": "amorphous SiO₂/largely crystalline HfO₂ with an oxide layer of 75% Al and 25% Eu", "family": "dipole layers between amorphous silica and largely crystalline hafnia", "design": {"dopant": "Eu", "codopant": "Al", "share": 75}, "added_cations_1e14_per_cm2": {"Al": 5.44, "Eu": 1.81}, "method": "Learned potentials made this structure. NEP89 quenched the two films, and PET-MAD relaxed them, and then, with every mass set to 25 u, melted the middle of the stack at 5000 K, held it at 3200 K for 4.5 ps, cooled it to 1400 K in 9 ps and then to 100 K, and relaxed it. r²SCAN in VASP at 420 eV (PAW, Γ point, dipole correction) then relaxed it for up to 12 steps, towards 0.12 eV/Å. Atoms tagged 0 stayed where the potentials put them, and those tagged 2 moved as one body. A threshold shift is the vacuum step of a blank, which is the same stack with a layer of HfO₂, less this stack's. The learned potential is poor for open 4f shells, so it melted Y in place of Eu, and only the DFT relaxation tells the two apart. There Eu is trivalent, with its 4f electrons held in the core, so their levels are left out of the gap. Our DFT code has no PAW file of Eu, Gd or Yb with 4f in the core, so VASP calculated these cells. The undoped ones are our DFT code's.", "check_against_measurements": "This method missed its check: for six elements, differences between mean shifts were 0.32 V off, where 0.25 was allowed and predicting no change gives 0.44. That supports a large change's direction, and not its size. The other quantities are unchecked. Measured with Al alone, in other stacks: +40 mV for each 10¹⁴/cm² (Suarez-Segovia et al., IEEE Electron Device Letters), and +0.12 V for 0.56 nm of its oxide (Zheng et al., IEEE Transactions on Electron Devices, 2022). No measured shift was compared for Eu.", "limits": "There is no silicon channel, gate metal or fixed charge, and the layer was put at the interface by hand. The potentials have no explicit long-range electrostatics. PET-MAD's energies favour large dipoles more than r²SCAN's do, so it probably exaggerates differences between layers. The slab's free faces can set its gap. The melt's height is fixed by an assumed volume for each oxide, which the added thickness mostly repeats.", "note": "This is one small glass. Its step scatters from glass to glass by 0.6 to 1.2 V, depending on the layer, so only the mean of many is a prediction. A state's shares are of its weight inside VASP's PAW spheres, and another division would give other shares.", "zero_of_the_shifts": "The blank only adds HfO₂ to HfO₂, which should shift nothing, yet its vacuum step lies 0.26 ± 0.05 V from that of the stack with no layer, for an unknown cause. So the zero of these shifts is unsure by about that much, and those from the blank were mostly more negative than the measured ones.", "threshold_shift_of_all_cells_V": {"mean": 0.061, "standard_error": 0.088, "cells": 125, "mean_from_the_stack_with_no_layer": 0.329}, "r2SCAN": {"vacuum_step_hafnia_less_silica_eV": -1.78, "slab_gap_eV": 4.043, "highest_filled_state_shares": {"O": 0.93, "Si": 0.01, "Hf": 0.0, "Al": 0.0, "Eu": 0.05}, "lowest_empty_state_shares": {"O": 0.15, "Si": 0.0, "Hf": 0.84, "Al": 0.01, "Eu": 0.0}, "threshold_shift_V": -0.045, "largest_force_left_eV_per_angstrom": 0.228, "dopants": {"Al": {"effective_coordination_number": 4.08, "oxygen_bond_angstrom": 1.791, "share_of_its_oxygens_on_Si": 0.14, "share_of_its_oxygens_on_Hf": 0.76}, "Eu": {"effective_coordination_number": 4.37, "oxygen_bond_angstrom": 2.236, "share_of_its_oxygens_on_Si": 0.75, "share_of_its_oxygens_on_Hf": 0.25}}, "Si_O_Si_bridges": 44, "oxygens_on_one_Si": 8, "O_O_bonds": 0}, "structure_from_the_learned_potentials": {"cell_angstrom": [10.5, 10.5, 29.0], "elements": "O Si O O O O O O Si Si O O O Si O O O Si O O Si O O O Si Si O Si Si Si Si O O O O O O Si Si O Si O Si O O O O O Si Si O O O Si O O O Si O O Si O Si O O Si Si O O O O O Hf O O O Hf O O O O O O O O O Hf O Hf O O O O O O O Hf O O O O O Hf O Hf O O O Hf O Hf Hf Hf O O O Hf O Hf Hf O O O Hf Hf O Hf O Hf O O Hf O O O Hf O Hf Hf Hf O Hf O O O O Al O Al O Al O O O Al O O O O Eu O Al Eu Al", "tags": "11000011000111110101000110110001100010001001010111000100100101010110100021211122221122221212212211122111121222221212111121122122212211111212211111111111111111111111", "positions_angstrom": [[9.66, 0.536, 11.943], [0.844, 1.075, 9.485], [7.84, 9.416, 5.884], [8.157, 5.403, 7.674], [1.144, 0.239, 6.131], [3.814, 4.537, 5.871], [6.915, 8.974, 10.597], [6.681, 0.955, 9.961], [5.002, 1.686, 6.406], [2.759, 5.348, 6.834], [5.724, 2.92, 5.661], [3.58, 0.836, 12.248], [4.46, 10.017, 10.049], [3.237, 10.288, 11.074], [7.595, 4.904, 12.244], [8.66, 8.772, 12.842], [7.448, 3.324, 9.182], [9.122, 4.733, 11.759], [1.737, 1.59, 8.253], [3.207, 8.861, 11.99], [8.158, 5.497, 6.046], [0.932, 2.723, 5.933], [3.029, 6.828, 6.252], [9.225, 4.912, 10.121], [9.892, 9.457, 11.896], [9.995, 9.21, 8.936], [9.814, 8.715, 10.464], [10.455, 1.997, 12.052], [6.322, 9.556, 6.45], [4.019, 7.942, 6.868], [8.679, 4.283, 8.724], [4.944, 5.575, 10.296], [2.582, 8.922, 14.523], [1.177, 5.092, 6.733], [6.14, 9.698, 8.068], [0.122, 8.522, 5.888], [9.975, 5.833, 12.533], [4.744, 5.787, 8.73], [5.435, 4.437, 6.115], [9.903, 0.354, 8.986], [6.444, 5.68, 13.021], [5.652, 0.36, 5.79], [0.051, 3.935, 6.511], [5.144, 4.766, 12.681], [9.838, 3.474, 7.905], [5.173, 3.038, 10.409], [8.956, 8.503, 7.924], [1.822, 0.021, 10.326], [2.089, 8.289, 13.044], [6.169, 2.36, 9.339], [4.578, 7.365, 8.305], [5.369, 8.294, 6.036], [9.338, 4.465, 5.557], [7.032, 8.668, 12.195], [8.583, 6.984, 5.646], [2.973, 9.179, 6.778], [0.527, 2.236, 10.532], [1.333, 9.26, 6.735], [5.412, 1.902, 7.952], [9.42, 3.208, 12.227], [9.041, 8.372, 6.302], [6.448, 7.204, 12.446], [1.845, 1.586, 6.633], [6.35, 9.771, 13.076], [5.596, 4.886, 7.677], [4.5, 4.276, 11.244], [6.046, 10.005, 9.658], [3.397, 1.702, 6.224], [1.992, 6.737, 13.207], [3.217, 5.222, 8.417], [0.969, 8.95, 8.291], [6.674, 5.241, 5.416], [6.468, 7.769, 23.157], [1.367, 10.446, 17.228], [10.424, 6.031, 23.531], [9.736, 2.584, 16.377], [8.078, 9.354, 17.892], [9.336, 2.464, 19.87], [2.366, 9.527, 23.578], [5.171, 9.518, 23.527], [2.685, 4.272, 21.754], [10.466, 4.283, 21.567], [6.566, 5.958, 20.034], [8.876, 4.366, 18.128], [2.367, 6.021, 23.572], [7.941, 0.773, 21.766], [6.467, 0.77, 23.154], [7.613, 9.523, 23.584], [2.744, 2.616, 17.935], [10.472, 0.774, 21.57], [10.319, 10.129, 15.251], [10.417, 2.534, 23.521], [2.691, 0.772, 21.763], [1.456, 7.633, 17.674], [5.222, 7.764, 21.569], [7.944, 7.777, 21.773], [1.274, 8.827, 16.083], [6.313, 5.16, 17.637], [1.28, 5.973, 19.693], [5.214, 4.269, 21.561], [2.361, 2.526, 23.573], [3.832, 4.316, 18.09], [5.282, 0.883, 19.394], [7.924, 9.043, 15.946], [5.144, 5.337, 16.058], [10.474, 7.788, 21.578], [1.298, 9.442, 19.767], [7.938, 4.278, 21.761], [3.805, 6.021, 22.044], [7.608, 2.523, 23.572], [9.056, 6.027, 22.057], [1.217, 4.275, 23.151], [2.654, 6.043, 18.17], [5.22, 0.765, 21.566], [4.631, 9.47, 19.802], [5.17, 6.014, 23.523], [7.871, 6.181, 18.553], [4.366, 1.434, 17.566], [0.236, 7.773, 19.482], [10.465, 4.22, 19.419], [5.166, 2.522, 23.52], [0.881, 4.73, 14.824], [4.068, 6.422, 19.65], [1.223, 7.777, 23.161], [1.218, 0.776, 23.155], [4.017, 2.506, 19.914], [3.807, 9.522, 22.049], [7.613, 6.02, 23.582], [9.051, 2.527, 22.047], [9.318, 6.01, 19.991], [10.423, 9.535, 23.542], [3.801, 2.523, 22.043], [6.552, 2.79, 19.251], [9.448, 0.587, 17.773], [9.212, 9.489, 19.874], [8.118, 2.346, 17.873], [6.967, 0.441, 18.458], [6.463, 4.271, 23.149], [0.205, 0.521, 19.487], [9.06, 9.527, 22.061], [2.692, 7.774, 21.766], [5.4, 4.358, 19.46], [1.284, 2.3, 19.225], [1.716, 2.278, 16.163], [6.817, 2.401, 16.423], [1.254, 4.407, 17.665], [5.37, 7.745, 19.761], [4.422, 1.285, 14.76], [5.157, 2.128, 16.063], [6.671, 8.008, 18.541], [0.177, 1.028, 16.357], [0.714, 9.037, 12.669], [9.275, 7.645, 18.002], [10.409, 7.573, 14.936], [9.152, 8.855, 14.746], [3.755, 6.616, 16.548], [6.416, 5.844, 14.629], [4.31, 3.643, 15.565], [1.023, 1.937, 13.223], [2.943, 2.727, 13.603], [3.069, 3.807, 11.737], [0.492, 6.116, 13.897], [4.449, 10.01, 13.799], [0.583, 3.697, 16.118]]}, "structure_after_r2SCAN": {"cell_angstrom": [10.5, 10.5, 29.0], "elements": "O Si O O O O O O Si Si O O O Si O O O Si O O Si O O O Si Si O Si Si Si Si O O O O O O Si Si O Si O Si O O O O O Si Si O O O Si O O O Si O O Si O Si O O Si Si O O O O O Hf O O O Hf O O O O O O O O O Hf O Hf O O O O O O O Hf O O O O O Hf O Hf O O O Hf O Hf Hf Hf O O O Hf O Hf Hf O O O Hf Hf O Hf O Hf O O Hf O O O Hf O Hf Hf Hf O Hf O O O O Al O Al O Al O O O Al O O O O Eu O Al Eu Al", "tags": "11000011000111110101000110110001100010001001010111000100100101010110100021211122221122221212212211122111121222221212111121122122212211111212211111111111111111111111", "positions_angstrom": [[9.525, 0.494, 11.893], [0.824, 1.093, 9.481], [7.84, 9.416, 5.884], [8.157, 5.403, 7.674], [1.144, 0.239, 6.131], [3.814, 4.537, 5.871], [6.895, 8.889, 10.526], [6.673, 0.932, 9.963], [5.002, 1.686, 6.406], [2.759, 5.348, 6.834], [5.724, 2.92, 5.661], [3.528, 0.751, 12.231], [4.447, 9.992, 10.029], [3.201, 10.24, 11.028], [7.541, 5.207, 12.102], [8.624, 8.679, 12.777], [7.448, 3.324, 9.182], [9.038, 4.754, 11.703], [1.737, 1.59, 8.253], [3.147, 8.799, 11.911], [8.158, 5.497, 6.046], [0.932, 2.723, 5.933], [3.029, 6.828, 6.252], [9.234, 4.941, 10.089], [9.845, 9.432, 11.861], [9.995, 9.21, 8.936], [9.806, 8.678, 10.442], [10.242, 1.993, 12.008], [6.322, 9.556, 6.45], [4.019, 7.942, 6.868], [8.679, 4.283, 8.724], [4.943, 5.57, 10.291], [2.51, 8.864, 14.474], [1.177, 5.092, 6.733], [6.14, 9.698, 8.068], [0.122, 8.522, 5.888], [9.983, 5.726, 12.517], [4.744, 5.787, 8.73], [5.435, 4.437, 6.115], [9.903, 0.354, 8.986], [6.358, 5.793, 12.989], [5.652, 0.36, 5.79], [0.051, 3.935, 6.511], [5.113, 4.81, 12.659], [9.838, 3.474, 7.905], [5.189, 3.032, 10.418], [8.956, 8.503, 7.924], [1.788, 0.025, 10.305], [2.033, 8.262, 12.982], [6.174, 2.347, 9.342], [4.578, 7.365, 8.305], [5.369, 8.294, 6.036], [9.338, 4.465, 5.557], [7.007, 8.735, 12.14], [8.583, 6.984, 5.646], [2.973, 9.179, 6.778], [0.438, 2.231, 10.538], [1.333, 9.26, 6.735], [5.412, 1.902, 7.952], [9.153, 3.182, 12.117], [9.041, 8.372, 6.302], [6.218, 7.397, 12.606], [1.845, 1.586, 6.633], [6.448, 10.008, 12.862], [5.596, 4.886, 7.677], [4.485, 4.269, 11.229], [6.034, 9.984, 9.645], [3.397, 1.702, 6.224], [1.957, 6.705, 13.118], [3.217, 5.222, 8.417], [0.969, 8.95, 8.291], [6.674, 5.241, 5.416], [6.292, 7.622, 22.914], [1.16, 10.361, 17.191], [10.248, 5.884, 23.287], [9.603, 2.484, 16.22], [7.911, 9.222, 17.711], [9.145, 2.329, 19.645], [2.19, 9.38, 23.334], [4.994, 9.371, 23.284], [2.508, 4.125, 21.51], [10.289, 4.136, 21.324], [6.403, 5.819, 19.813], [8.703, 4.235, 17.937], [2.19, 5.874, 23.328], [7.764, 0.626, 21.523], [6.29, 0.623, 22.91], [7.436, 9.376, 23.34], [2.584, 2.472, 17.812], [10.295, 0.627, 21.327], [10.23, 10.009, 15.133], [10.24, 2.387, 23.278], [2.514, 0.625, 21.519], [1.327, 7.512, 17.516], [5.045, 7.617, 21.326], [7.767, 7.63, 21.53], [1.192, 8.757, 15.982], [6.148, 5.008, 17.442], [1.114, 5.826, 19.482], [5.038, 4.122, 21.318], [2.184, 2.379, 23.329], [3.675, 4.171, 17.88], [5.115, 0.734, 19.18], [7.788, 8.927, 15.758], [5.0, 5.211, 15.874], [10.297, 7.641, 21.334], [1.114, 9.274, 19.613], [7.761, 4.131, 21.517], [3.628, 5.874, 21.801], [7.431, 2.376, 23.329], [8.879, 5.88, 21.814], [1.04, 4.128, 22.907], [2.49, 5.886, 17.966], [5.043, 0.618, 21.323], [4.463, 9.319, 19.565], [4.993, 5.867, 23.279], [7.708, 6.045, 18.339], [4.203, 1.303, 17.4], [0.072, 7.614, 19.268], [10.295, 4.074, 19.208], [4.989, 2.375, 23.276], [0.921, 4.646, 14.746], [3.905, 6.262, 19.432], [1.046, 7.63, 22.917], [1.041, 0.629, 22.912], [3.815, 2.353, 19.695], [3.63, 9.375, 21.806], [7.436, 5.873, 23.338], [8.874, 2.38, 21.804], [9.151, 5.879, 19.765], [10.246, 9.388, 23.298], [3.625, 2.376, 21.8], [6.364, 2.639, 19.046], [9.25, 0.465, 17.566], [9.045, 9.351, 19.631], [7.964, 2.21, 17.699], [6.792, 0.284, 18.271], [6.286, 4.124, 22.906], [0.058, 0.356, 19.25], [8.883, 9.38, 21.818], [2.515, 7.628, 21.522], [5.244, 4.224, 19.236], [1.09, 2.168, 19.063], [1.58, 2.121, 16.024], [6.688, 2.232, 16.249], [1.11, 4.249, 17.505], [5.201, 7.596, 19.526], [4.261, 1.092, 14.706], [5.024, 1.996, 15.927], [6.507, 7.865, 18.318], [0.024, 0.926, 16.206], [0.672, 9.049, 12.641], [9.109, 7.507, 17.788], [10.377, 7.478, 14.863], [9.085, 8.725, 14.646], [3.597, 6.465, 16.363], [6.398, 5.807, 14.607], [4.227, 3.504, 15.373], [0.752, 1.953, 13.235], [2.805, 2.595, 13.526], [3.05, 3.79, 11.692], [0.512, 6.037, 13.839], [4.545, 9.823, 13.739], [0.475, 3.551, 15.944]]}, "run_times": ["melt and quench of 2 cells with the learned potential PET-MAD, 64 runs (164 atoms): 3,118 to 6,490 s each on 4 vCPUs (AMD EPYC).", "r²SCAN relaxation in VASP, 128 runs (164 atoms): 824 to 10,440 s each on 16 vCPUs (AMD EPYC, Intel Xeon).", "HSE06 single point in VASP, 4 runs (164 atoms): 1,146 to 2,116 s each on 16 vCPUs (AMD EPYC)."]}